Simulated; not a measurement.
{"formula": "Cs2CdU3S8", "space_group": "R3m", "property": "refractive index and optical absorption", "method": {"name": "r²SCAN+rVV10 by independent particles, moved to HSE06's gap, without excitons, local fields, phonons or spin–orbit coupling", "program": "dft", "known_error": "We have no test on magnets, and in our tests on 54 other crystals with direct gaps over 1.2 eV, it missed the refractive index measured below the gap by 3% on average."}, "notes": ["Spin–orbit coupling, which is left out, splits a partly filled f shell, and may change the gap and this spectrum markedly.", "The onsets share the error of HSE06's gap. We have no test on such magnets, and in our tests on four magnetic dioxides of actinides HSE06 missed the measured gap by 0.3 eV on average.", "Coordinates of k are in the reciprocal axes of the conventional cell.", "The remaining notes are on the crystal's structure and ground state.", "A partly filled 5f shell has several states in r²SCAN, and a calculation can end in one that is up to 0.1 eV per atom above the lowest, with another gap and another ranking of the magnetic orders.", "The ground state's moments on uranium are the spins alone, without the orbital moments that spin–orbit coupling brings. The real moments on uranium, and their order, may be quite different, or they may vanish.", "r²SCAN puts the filled 5f levels of uranium too high and the empty ones too low, so the real gap may be much wider than r²SCAN's.", "r²SCAN+rVV10 can choose the wrong magnetic order, or give one to a crystal that really has none."], "caution": "Some of these results are doubtful; see the notes after them.", "values": {"refractive_index_at_long_wavelengths": 2.28, "electronic_permittivity": 5.18, "refractive_index_at_589_nm": 2.88, "refractive_index_at_589_nm_by_polarisation": {"across c": 3.23, "along c": 2.0}, "birefringence_at_long_wavelengths": 0.482, "birefringence_at_589_nm": 1.232, "abbe_number": null, "onset_of_direct_absorption_at_1_per_μm_eV": 2.24, "onset_above_band_gap_eV": 0.07, "onset_of_direct_absorption_at_10_per_μm_eV": 2.34, "direct_absorption_at_589_nm_per_μm": 0, "efficiency_of_an_ideal_solar_cell_0.5_μm_thick_by_direct_absorption_percent": 17.5}, "structure": {"cell": {"a": 7.996, "c": 25.49}, "sites": [["Cs", "3a", 0, 0, 0], ["Cs", "3a", 0, 0, 0.3482], ["Cd", "3a", 0, 0, 0.5085], ["U", "9b", 0.1654, 0.8346, 0.8321], ["S", "3a", 0, 0, 0.2194], ["S", "3a", 0, 0, 0.7751], ["S", "9b", 0.1631, 0.8369, 0.1097], ["S", "9b", 0.1724, 0.8276, 0.5575]], "relaxed_in": "r²SCAN+rVV10", "starting_structure": "a calculated one from the Alexandria database"}, "ground_state": {"method": "r²SCAN+rVV10", "program": "dft", "energy_above_hull_meV_per_atom": 43, "magnetic_order": "ferromagnetic", "kind_of_order_is_decided_in_this_method": false}, "notes_on_the_results": {"notes": ["Every transition is moved up by 1.79 eV, which makes the least direct gap 2.16 eV, as in HSE06. That is also its band gap.", "The transition across r²SCAN+rVV10's least direct gap, at a point near k = (0.33, 0.34, 0.41), is forbidden or nearly so: its Kane energy 2|p|²/m is under 0.01 eV. No transition at that point up to 3.0 eV higher has a mean Kane energy of 1 eV.", "Some polarisation reaches 1 per μm at 2.22 eV, and at 3.00 eV all of them do, a spread of 0.78 eV. By axis, it is first reached at 2.22 eV across c and 3.00 eV along c.", "Up to 9 eV, the mean ε₂, smoothed by 0.1 eV, has peaks of 11 at 2.5 eV and 5.1 at 5.5 eV.", "The mean index doesn't rise from 656 nm to 486, where it is 2.62 and 1.89, so it has no Abbe number.", "Sunlight (AM1.5G) offers 11.3 mA/cm² above the band gap of 2.16 eV, of which a film 500 nm thick on a mirror, with no reflection at its front, absorbs 10.2. With only the radiative loss of a perfect absorber with that gap, a film's efficiency would be 17.5%. That is as uncertain as the absorption near the edge.", "The shift exceeds the gap that it corrects, so the strength of the absorption near the edge is uncertain. Where that absorption is strong, the index is uncertain too, even at long wavelengths. In a magnet one shift for all transitions is crude, and those within an ion's own shell, which colour many such crystals, are missing. With uranium, spin–orbit coupling could lower the edge by anything from almost nothing to about 1.2 eV, and no value from this spectrum is corrected for that. If p, d or f levels of uranium form a band edge, spin–orbit coupling mixes them, which can brighten a weak or forbidden transition, though not one that parity forbids, and can shrink the spread between polarisations. r²SCAN+rVV10 misplaces the f levels of uranium, so the transitions from or to them are unreliable.", "The remaining notes are on the crystal's structure and ground state.", "The magnetic order is undecided, since the lowest states are too close to rank with confidence."]}, "run_times": {"this_property": ["HSE06 single point with band energies, 2 runs (14 atoms, 16 k-points, spin-polarised): 8.8 min (bands at 4 k-points) and 26 min (bands at 5 k-points) on 16 vCPUs.", "PBEsol+U single point, 2 runs (14 atoms, 2×2×2 k-mesh, spin-polarised): 40 s to 4.9 min each on 4 vCPUs (Intel Xeon).", "PBEsol+U search for the lowest filling of the orbitals (14 atoms, 2×2×2 k-mesh, spin-polarised, light settings): 11 min on 4 vCPUs (Intel Xeon).", "r²SCAN+rVV10 single point with independent-particle optics, 2 runs (14 atoms, 98 k-points, spin-polarised): 2.2 min (1 k-point for the optics, 55 empty bands) and 12 min (117 empty bands, k·p interpolation between the k-points) on 16 vCPUs (Intel Xeon).", "Together these used 14 vCPU-hours."]}}